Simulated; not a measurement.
{"formula": "KBaYSi2O7", "space_group": "P2_1/c", "property": "point defect", "of": {"defect": "interstitial H"}, "method": {"name": "HSE06 supercell at one k-point, with the atoms held where r²SCAN left them after a search in PBEsol, and corrected for its size", "program": "VASP 6.6.1, with our DFT code for the band gap and the permittivities, and pydefect 0.10.1 for the correction", "known_error": "Hydrogen's levels were 0.09 eV from measured ones on average in eight semiconductors, though in wide gaps it came out deep where a shallow state is also seen."}, "notes": ["Charges from +1 to −1 were calculated, in a supercell of 96 atoms whose images lie 11.3 Å apart. There, at one mean-value k-point, away from Γ, VASP relaxed eleven defect structures with PBEsol, and then, with r²SCAN, the best at each charge that the defect held. A relaxation stops, often at its first step in the second functional, once it is predicted to gain under 4 meV more in the first or 8 meV in the second, and that gain is counted. One that runs out of steps may have up to 50 meV left. The size correction (after Kumagai and Oba) uses a static permittivity of 9.0 to 11.9 by axis.", "Only its likeliest places were calculated, so a lower one may have been missed. Only the nearest neighbours are listed, so longer bonds may be left out.", "The remaining notes are on the crystal's structure and ground state.", "The gap in r²SCAN is typically 20 to 30% too narrow, by our tests."], "caution": "Some of these results are doubtful; see the notes after them.", "values": {"host_band_gap_eV": 6.49, "stable_charges": [1, -1], "transition_levels": [{"charges": "+1/-1", "above_valence_band_eV": 4.06, "below_conduction_band_eV": 2.43}]}, "structure": {"cell": {"a": 9.78, "b": 5.729, "c": 14.237, "beta": 117.01}, "sites": [["K", "4e", 0.0041, 0.2347, 0.1351], ["Ba", "4e", 0.4648, 0.2309, 0.328], ["Y", "4e", 0.2612, 0.2406, 0.5218], ["Si", "4e", 0.171, 0.7447, 0.1464], ["Si", "4e", 0.3265, 0.7287, 0.3786], ["O", "4e", 0.0088, 0.2404, 0.4361], ["O", "4e", 0.1777, 0.7029, 0.7638], ["O", "4e", 0.2577, 0.0013, 0.6513], ["O", "4e", 0.2639, 0.5395, 0.6271], ["O", "4e", 0.2998, 0.0347, 0.9083], ["O", "4e", 0.3239, 0.5807, 0.9612], ["O", "4e", 0.4798, 0.7431, 0.3613]], "relaxed_in": "r²SCAN", "starting_structure": "a measured one from the Crystallography Open Database"}, "ground_state": {"method": "r²SCAN", "program": "our DFT code", "energy_above_hull_meV_per_atom": 0, "magnetic_order": "none"}, "notes_on_the_results": {"notes": ["VASP then ran HSE06 on three of the defect's structures and on the perfect cell, with the atoms held. Those are the states that were stable in r²SCAN or might become so, and the hybrid hasn't tested any other charge. The valence-band top is the perfect cell's highest level, moved by r²SCAN's step from its k-point to the true top, and the gap of 6.5 eV is HSE06's by our DFT code.", "As the Fermi level rises through the gap, the defect's charge goes from +1 to −1. (+1/−1) lies 4.06 eV above the valence-band top and 2.43 eV below the conduction-band bottom. It takes more than one electron at once (negative U), and there the charge 0 lies 0.91 eV higher.", "Counting from the valence-band top, the study from r²SCAN's energies, in the same gap, has (+1/−1) at 3.96 eV.", "At a charge of +1, it has 1 O at 0.96 Å. At a charge of −1, it has 1 Y at 2.21 Å, 2 O at 2.50 to 2.62 Å, 1 K at 2.52 Å and 1 Ba at 2.72 Å, and one O atom has moved 0.7 Å away from it.", "HSE06 often makes so wide a gap too narrow, by a few tenths of an eV or, in the widest, by over 2 eV, so levels may lie further from one edge or both than is given, and one just inside the true gap may be missed."]}, "run_times": {"this_property": ["Our DFT code, r²SCAN single point (48 atoms, 18 k-points): 10 s on 16 vCPUs (AMD EPYC).", "Our DFT code, HSE06 single point (48 atoms, 8 k-points): 2.5 min on 32 vCPUs (AMD EPYC).", "Our DFT code, r²SCAN single point with band energies (48 atoms, 30 k-points, bands at 4 k-points): 16 s on 16 vCPUs (AMD EPYC).", "Our DFT code, r²SCAN DFPT Γ-point phonons, permittivity and Born charges with their ground state (48 atoms, 18 k-points, further k-points of its own for the field's response): 2.6 min on 16 vCPUs (AMD EPYC).", "pydefect, finite-size charge corrections, 13 runs: 2 to 3 s each on 4 vCPUs, summing to 37 s.", "Its runs, timed or not, include those on the perfect crystal, and the semilocal search for the defect's structures."]}}